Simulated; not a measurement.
{"formula": "Mg2TiO2(BO3)", "space_group": "Pbam", "property": "orbital make-up of the electronic states", "method": {"name": "r²SCAN+U (U = 1.4 eV on Ti), with Löwdin's projections of the states", "program": "our DFT code", "known_error": "In our tests on eleven compounds of Cr to Ni, VASP's U, which acts on other orbitals than our DFT code's, gave the d states 1 to 9 points more of the valence edge, in one made the lowest empty state another band's, and moved the d states' centre up by up to 0.4 eV and the anion's p down by up to 0.6 in the five where those were compared, while another choice of orbitals often changes a share by 10 to 60% of itself."}, "notes": ["Our DFT code projects the states on free atoms' orbitals, made orthogonal by Löwdin's method, and our own script averages over energy, so counts and shares are approximate.", "A shell's centre is the mean energy of the middle 80% of its filled states, over all its element's atoms, and its marks are the means around their 10% and 90% points. Its count includes its share of the bonds, so a formally empty shell has one too.", "What a shell has below the lowest energy that is counted, as in the 2s bands of N, O and F, is left out, so its count can be short.", "Energies are from the valence-band top, and states are counted down to −12 eV. A shell may have gaps between its marks, so its centre is a mean and needn't be a level. Weight in a distant band can pull a mark far out, and the centre too.", "The U lowers the filled states of the shell that it acts on and raises the empty ones, so these figures depend on its size.", "The shares of the highest filled and the lowest empty state are means over any states that are degenerate with them. Those within 0.3 eV can differ, since a flatter band nearby can outweigh that state.", "The rest of the states lies in shells that aren't named, such as most elements' outer s, or in no orbital, as between the atoms. Most metals' empty p shells aren't projected on, so their neighbours' counts and shares take in part of that weight.", "The remaining notes are on the crystal's structure and ground state.", "r²SCAN+U can choose the wrong magnetic order, or give one to a crystal that really has none.", "A U can give moments to a compound with one d electron that really has none, as it does the metal SrVO₃, and VO₂, whose ions really pair."], "caution": "The crystal's structure or ground state is in some doubt; see the notes after the results.", "values": {"filled_shells": {"Ti 3d": {"electrons_per_atom": 2.1, "centre_eV": -3.17, "lower_mark_eV": -6.7, "upper_mark_eV": 0.0}, "B 2p": {"electrons_per_atom": 1.0, "centre_eV": -7.19, "lower_mark_eV": -8.1, "upper_mark_eV": -5.3}, "O 2p": {"electrons_per_atom": 5.2, "centre_eV": -5.11, "lower_mark_eV": -8.0, "upper_mark_eV": -3.4}}, "shares_within_0.3_eV_of_the_valence_band_top_percent": {"Ti 3d": 84, "O 2p": 13, "the rest": 2}, "shares_within_0.3_eV_of_the_conduction_band_bottom_percent": {"Ti 3d": 85, "O 2p": 10, "B 2p": 1, "the rest": 4}, "shares_of_the_highest_filled_state_percent": {"Ti 3d": 83, "O 2p": 15, "the rest": 2}, "shares_of_the_lowest_empty_state_percent": {"Ti 3d": 86, "O 2p": 9, "the rest": 5}}, "structure": {"cell": {"a": 9.278, "b": 12.378, "c": 3.057}, "sites": [["Mg", "2a", 0, 0, 0], ["Mg", "2d", 0, 0.5, 0.5], ["Mg", "4g", 0.0058, 0.2816, 0], ["Ti", "4h", 0.2407, 0.1153, 0.5], ["B", "4h", 0.223, 0.8605, 0.5], ["O", "4g", 0.1098, 0.1422, 0], ["O", "4g", 0.1142, 0.5784, 0], ["O", "4h", 0.1287, 0.3582, 0.5], ["O", "4h", 0.1463, 0.9568, 0.5], ["O", "4h", 0.1459, 0.7644, 0.5]], "relaxed_in": "r²SCAN+U (U = 1.4 eV on Ti)", "starting_structure": "a calculated one from the Materials Project"}, "ground_state": {"method": "r²SCAN+U", "program": "our DFT code", "energy_above_hull_meV_per_atom": 0, "magnetic_order": "antiferromagnetic"}, "notes_on_the_results": {"notes": ["The remaining notes are on the crystal's structure and ground state.", "The electrons with a U may settle in several states, and this is the lowest that a search found in this cell."]}, "run_times": {"this_property": ["Our DFT code, r²SCAN+U single point with density of states (72 atoms, 36 k-points, 270-point k-mesh for the density of states, spin-polarised): 5.9 min on 16 vCPUs (AMD EPYC)."]}}